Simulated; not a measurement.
{"kind": "the pinning of a ferroelectric domain wall by a point defect", "material": "Hf₀.₅Zr₀.₅O₂ (ordered, in planes that alternate along c)", "phase": "the polar orthorhombic phase (Pca2₁), with its long axis a, its polar and spacer layers of oxygen stacked along b, and its polar axis c. Its non-polar parent is taken as the cubic fluorite", "condition": "on its own relaxed lattice", "wall": "180° wall on (110), with the tetragonal pattern reversed and the polar layers in register", "domains": "B is A under the operation (a,b,−c) about a cation's site of the cubic fluorite. The tetragonal pattern is the oxygen columns' alternating shift along a.", "route": "As the wall moves, the threefold oxygens pass through the cations' plane, into the next tetrahedron along c.", "defect": "a vacancy of O, neutral", "site": "at (0.25, 0.25, 0.25) of the non-polar parent's cell. The oxygen's site has 4 cation neighbours in A and 4 in B", "method": "Plane-wave PAW DFT at 0 K, with no applied field and no zero-point energy, in our DFT code, whose builds are named with the runs below. The main method is r²SCAN+rVV10, on whose forces the structures were relaxed. The periodic cell has 216 sites and two walls, and is 33 Å long. Its vectors are held at the clean cell's, midway through a step. The defect repeats every 8.9 Å along the wall, one to 74 Å², and every energy is for that area. One wall was put at 4 places, 3.6 Å apart. At each, the defect began on its own site, wherever the switching had carried that, and its diffusion wasn't searched. Deep in a domain the defect lies 10.0 Å or more from either wall. Each time DFT relaxed it, the learned potential PET-MAD then relaxed 11 shaken copies, and DFT tried the lowest other forms that it found, and those from the wall's other places, if any. PET-MAD also relaxed up to 21 starts each time with one nearby oxygen moved by about 1 Å. DFT tried up to three low forms from those, and any like forms from the other places, short of a hop, which lowered none of the structures. A wall's stated distance leaves out any slide or lean of under a fifth of a step. At its lowest place, the host's moves and any empty site count from a clean cell whose wall lies only about there, which can shift them by 0.1 Å or more. A climbing elastic band joins each place to the next. It began on the clean wall's path, and on another too where PET-MAD found a lower one from other orders of the moving rows. The values in r²SCAN, PBEsol, LDA and HSE06 are single points on the main method's structures, stretched to each one's own lattice, which tend to agree better than separate relaxations would. Our DFT code's energies are on a shifted 2×2×1 k-mesh, at a cutoff of 540 eV (510 in HSE06). Its search for lower electronic states was on for each of those points. They began as closed shells, and all of the main method's were also tested with spin.", "numerical_checks": "For 55 cases in AlN, GaN and ZnO, a cell of 1.5 or 2 times the area, with longer columns, changed 54 bindings by 0.012 eV on average (7% of their mean size, and 0.15 eV at most, though some under 0.04 eV rose by half or more), and one by 0.22 eV, or 46% (GaN's N vacancy with a charge of +3, which took another form in the wider cell). But the barrier through the defect, less the clean wall's, fell in 46 of the 47 that have one, on average by about 100% of its mean size, and in nine enough to change its sign. For three defects in PbTiO₃, at 2.25 times the area, those two changes were 27% and 87%. For six at HfO₂'s Pbca wall, at twice the area, they were 7% and 104%, and for a charged vacancy the second changed sign. At another of HfO₂'s (010) walls three bindings fell by 8 to 38%, most for a charged vacancy that had held the wall partway through a step. So barriers, and such bindings, hold only for the cell that is named. Other walls of fluorites, and the niobates, hadn't been compared so. In 16 cases VASP's bindings on the same structures differed by 4% on average. Three times as many shaken copies changed none of 15 defects in AlN, HfO₂ and PbTiO₃ by over 1 meV, but shakes can miss a lower form altogether. Only fluorites can have had such starts, and the method says if they did. ", "series": ["The 180° wall on (110), with the tetragonal pattern reversed and the polar layers in register, moving so that the threefold oxygens pass through the cations' plane, into the next tetrahedron along c, in Hf₀.₅Zr₀.₅O₂ (ordered, in planes that alternate along c), on its own relaxed lattice, with a defect at (0.25, 0.25, 0.25) of the non-polar parent's cell, in a supercell of 216 sites, changing the defect", "The 180° wall on (110), with the tetragonal pattern reversed and the polar layers in register, moving so that the threefold oxygens pass through the cations' plane, into the next tetrahedron along c, with a vacancy of O, neutral, at (0.25, 0.25, 0.25) of the non-polar parent's cell, in a supercell of 216 sites, changing the crystal"], "lab_check": "No measured wall energy, barrier or binding energy was found for HfO₂ or ZrO₂, so these values are unchecked. Of the first twelve 180° walls calculated in Hf₀.₅Zr₀.₅O₂, the main method's lowest is the one that is locally Pbca, which is the one that has been imaged (PMC8814215). That is a weak test, since earlier calculations agree. A preprint's line scans find more La at two of HfO₂'s walls than in the domains (arXiv:2603.15041), and our mark, set beforehand, was that La paired with a vacancy binds by over 0.05 eV at more than half of the walls. It does so at four of the six that were calculated, one of them by only 0.07 eV, and the other two give no binding, since the vacancy hops. That too is weak, as it tests only a sign, and our rule for telling a hop was settled after those runs.", "doubts": ["Some of these results are doubtful; see the notes after them."], "frame": "The wall lies in the xy plane, with the domain A above it and B below, and a step moves it upwards, so that B grows. From the non-polar parent, A's cations are shifted against its anions towards +x, and B's towards −x, and at a 90° wall both towards +z as well. A row is a line of atoms along x.", "meanings": "The binding energy is how far the lowest of the wall's places lies below the defect deep in the domain that it prefers. It's about zero or negative for a defect that repels the wall. It's counted from the named site, and another may be far lower even in a domain. The highest climb is the largest rise from any place to a later one as the wall passes, where steps beyond those calculated are taken to have the clean barrier.", "binding_energy_eV": {"r²SCAN+rVV10": 0.039, "r²SCAN": 0.037, "PBEsol": 0.05, "LDA": 0.053, "HSE06": 0.033}, "energy_deep_in_B_less_that_deep_in_A_eV": {"r²SCAN+rVV10": -0.03, "r²SCAN": -0.028, "PBEsol": -0.033, "LDA": -0.037, "HSE06": -0.025}, "clean_wall's_barrier_eV": {"r²SCAN+rVV10": 0.245, "r²SCAN": 0.262, "PBEsol": 0.256, "LDA": 0.257, "HSE06": 0.283}, "barrier_of_the_step_through_the_defect_upwards_and_downwards_eV": {"r²SCAN+rVV10": [0.27, 0.207], "r²SCAN": [0.273, 0.223], "PBEsol": [0.276, 0.217], "LDA": [0.278, 0.213], "HSE06": [0.289, 0.25]}, "highest_climb_to_pass_the_defect_upwards_and_downwards_eV": {"r²SCAN+rVV10": [0.284, 0.314], "r²SCAN": [0.299, 0.327], "PBEsol": [0.306, 0.339], "LDA": [0.31, 0.347], "HSE06": [0.316, 0.342]}, "agreement": "The methods agree on the sign of the defect's binding energy to the wall, and span 38% of the largest value. Every method puts the barrier of the step through the defect, as the mean of its two directions, less the clean wall's within 0.02 of zero. The methods agree on the sign of the highest climb to pass the defect, in the harder direction, less the clean wall's barrier, and span 36% of the largest value.", "as_the_wall_passes": {"states": ["defect deep in A", "wall 4.6 Å below the defect", "top of band 1", "wall 0.9 Å below the defect", "top of band 2", "wall 2.7 Å above the defect", "top of band 3", "wall 6.3 Å above the defect", "defect deep in B"], "energies_eV": {"r²SCAN+rVV10": [0.0, -0.008, 0.197, -0.069, 0.201, -0.006, 0.16, -0.045, -0.03], "r²SCAN": [0.0, -0.008, 0.215, -0.066, 0.207, -0.016, 0.179, -0.043, -0.028], "PBEsol": [0.0, -0.009, 0.21, -0.083, 0.192, -0.025, 0.163, -0.048, -0.033], "LDA": [0.0, -0.008, 0.207, -0.09, 0.188, -0.026, 0.156, -0.051, -0.037], "HSE06": [0.0, -0.005, 0.249, -0.058, 0.231, -0.02, 0.204, -0.039, -0.025]}}, "in_r²SCAN+rVV10": {"clean_wall_energy_mJ_per_m2": 163, "single_domain": {"lattice_Å": {"a": 5.251, "b": 5.039, "c": 5.063}, "change_of_polarisation_as_the_wall_passes_by_Berry_phases_µC_per_cm2": 134.4}, "deep_in_A": {"a vacancy of O": {"distances_of_the_nearest_counter_ions_from_the_empty_site_Å": [2.09, 2.12, 2.23, 2.27]}, "furthest_move_of_a_host_atom": "O, by 0.08 Å"}, "deep_in_B": {"a vacancy of O": {"distances_of_the_nearest_counter_ions_from_the_empty_site_Å": [2.09, 2.13, 2.22, 2.26]}, "furthest_move_of_a_host_atom": "O, by 0.08 Å"}, "at_the_lowest_of_the_wall's_places": {"a vacancy of O": {"distances_of_the_nearest_counter_ions_from_the_empty_site_Å": [2.06, 2.09, 2.2, 2.25]}, "furthest_move_of_a_host_atom": "O, by 0.11 Å"}}, "from_the_last_filled_level_to_the_first_empty_one_on_the_k-mesh_deep_in_A_deep_in_B_and_at_the_lowest_place_eV": {"r²SCAN+rVV10": [1.79, 1.84, 1.82], "HSE06": [2.44, 2.47, 2.46], "with_the_walls_and_no_defect": {"r²SCAN+rVV10": 4.6, "HSE06": 5.71}}, "structure_in_r²SCAN+rVV10": {"about": "The atoms within 3.9 Å of the defect at the lowest of the wall's places, in Å from it.", "atoms": ["Hf -1.224 0.433 1.602", "Zr 1.149 -1.709 -0.370", "Hf -1.223 0.114 -1.829", "Zr 1.340 1.780 -0.286", "O 2.455 -0.024 -0.075", "O -2.466 -0.044 -0.093", "O 0.735 1.065 -2.148", "O 0.034 2.138 1.330", "O -0.569 -1.394 2.198", "O -0.076 -1.609 -2.221", "O -1.589 2.039 -1.196", "O -0.819 -2.751 -0.092", "O 1.946 0.089 2.660", "O 1.890 -2.392 1.409", "O 2.468 -1.565 -2.112", "O -2.483 2.224 1.517", "O -2.588 -1.557 -2.149", "O -0.572 0.981 3.543", "O 2.573 2.227 1.530"]}, "notes_on_the_results": {"doubts": ["The clean barrier in this cell is 20% above that of the same wall in its narrowest cell, for equal areas."]}, "run_times": ["r²SCAN+rVV10 relaxation of the unit cell in our DFT code, with starts or steps proposed by the learned potential PET-MAD, and its Berry phases (12 atoms): 55 s on 8 vCPUs (AMD EPYC).", "r²SCAN+rVV10 relaxations and elastic bands of a clean wall in our DFT code, with starts or steps proposed by the learned potential PET-MAD and a rough term for long-range fields (108 atoms): 1,569 s on 16 vCPUs (AMD EPYC).", "r²SCAN+rVV10 single points in our DFT code, with a search for lower electronic states, 3 runs (108 to 216 atoms): 423 to 9,659 s each on 16 vCPUs (AMD EPYC, Intel Xeon).", "r²SCAN+rVV10 relaxations and elastic bands of the clean wall in the defect's cell, in our DFT code, with starts or steps proposed by the learned potential PET-MAD (216 atoms): 3,221 s on 32 vCPUs (AMD EPYC).", "r²SCAN+rVV10 relaxations of the defect with the wall at one place, in our DFT code, with starts or steps proposed by the learned potential PET-MAD, 6 runs (215 atoms): 251 to 716 s each on 16 vCPUs (AMD EPYC, Intel Xeon).", "r²SCAN+rVV10 relaxations in our DFT code, where the defect's forms at the wall's places differed, from each other's: 5 s on 16 vCPUs (AMD EPYC).", "a search by the learned potential PET-MAD for forms of the defect with one anion moved far, and r²SCAN+rVV10 relaxations in our DFT code of any low ones, 6 runs (215 atoms): 207 to 1,027 s each on 16 vCPUs (AMD EPYC, Intel Xeon).", "r²SCAN+rVV10 elastic bands of one step of the wall, in our DFT code, with starts or steps proposed by the learned potential PET-MAD, 3 runs (215 atoms): 3,390 to 5,155 s each on 16 vCPUs (Intel Xeon).", "r²SCAN relaxation of the unit cell in our DFT code, with starts or steps proposed by the learned potential PET-MAD, and its Berry phases (12 atoms): 61 s on 8 vCPUs (AMD EPYC).", "r²SCAN single points in our DFT code, with a search for lower electronic states, 2 runs (215 to 216 atoms): 948 to 2,162 s each on 16 vCPUs (AMD EPYC).", "PBEsol relaxation of the unit cell in our DFT code, with starts or steps proposed by the learned potential PET-MAD, and its Berry phases (12 atoms): 62 s on 8 vCPUs (AMD EPYC).", "PBEsol single points in our DFT code, with a search for lower electronic states, 2 runs (215 to 216 atoms): 627 to 920 s each on 16 vCPUs (AMD EPYC, AMD EPYC 9755).", "LDA relaxation of the unit cell in our DFT code, with starts or steps proposed by the learned potential PET-MAD, and its Berry phases (12 atoms): 55 s on 8 vCPUs (AMD EPYC).", "LDA single points in our DFT code, with a search for lower electronic states, 2 runs (215 to 216 atoms): 319 to 571 s each on 16 vCPUs (Intel Xeon).", "HSE06 relaxation of the unit cell in our DFT code, with starts or steps proposed by the learned potential PET-MAD (12 atoms): 60 s on 8 vCPUs (AMD EPYC).", "HSE06 single points in our DFT code, with a search for lower electronic states, 2 runs (215 to 216 atoms): 140 to 254 s each on one H100."]}